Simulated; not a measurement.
{"formula": "CaCd2P2", "space_group": "P-3m1", "property": "band gap", "method": {"name": "HSE06, without phonons or spin–orbit coupling, but for the values that name the coupling", "program": "dft", "known_error": "In our tests on 150 semiconductors to which it gave 1 to 4 eV, HSE06 missed the measured gap by 0.3 eV on average, and was up to about 1 eV too narrow in ionic ones."}, "structure": {"cell": {"a": 4.288, "c": 7.043}, "sites": [["Ca", "1a", 0, 0, 0], ["Cd", "2d", "1/3", "2/3", 0.3617], ["P", "2d", "1/3", "2/3", 0.7592]], "relaxed_in": "r²SCAN", "starting_structure": "a measured one from the Crystallography Open Database"}, "values": {"band_gap_eV": 1.6, "gap_type": "direct", "valence_top_at": "Γ", "conduction_bottom_at": "Γ", "least_direct_gap_eV": 1.6, "band_gap_with_spin_orbit_eV": 1.58}, "measured": ["The measured band gap is 1.58 eV, a direct gap, at 298 K, by photoluminescence, on a pressed powder, taken here to be of the form with space group P-3m1 (Pike et al., Chemistry of Materials, 2025).", "A measured gap includes the effects of vibrations and of spin–orbit coupling, which usually narrow it, and an optical one is lower again by the exciton's binding. Where the gap is indirect, a value that isn't said to be direct or indirect may be the lowest direct gap.", "Measured: band gap 1.58 eV (powder, photoluminescence)."], "ground_state": {"method": "r²SCAN", "program": "dft", "energy_above_hull_meV_per_atom": 0, "band_gap_eV": 1.34, "magnetic_order": "none"}, "notes_on_the_results": {"notes": ["The gap with spin–orbit coupling is HSE06's, less the 0.02 eV that the coupling takes from the gap in r²SCAN on this structure."]}, "run_times": {"this_property": ["HSE06 single point with band energies (5 atoms, 196 k-points, bands at 1 k-point): 24 s on 16 vCPUs (AMD EPYC).", "r²SCAN+SOC single point with band energies (5 atoms, 108 k-points, with a search for the band edges over many further k-points): 8 s on 16 vCPUs (AMD EPYC).", "Together these used 8.5 vCPU-minutes.", "Of these, the runs added for a study of the band edges with spin–orbit coupling (methods run: r²SCAN+SOC) used 2.1 vCPU-minutes.", "A calculation may also rest on runs that weren't added for it."]}}